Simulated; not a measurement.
{"formula": "NaLiInF5", "space_group": "C2/c", "property": "relaxed structure and formation energy", "method": {"name": "r²SCAN", "program": "dft", "known_error": "On oxides and halides in our tests, it missed measured formation enthalpies by 0.07 eV per atom and volumes by 1% on average. Its competing phases and elements may have used any of our builds. Put on one zero, their energies agreed within 0.13 meV per atom in nine of ten, but about one magnetic run in fifty ended in another state."}, "notes": ["A learned potential took the relaxation's first steps, and DFT finished it. No distortion of lower symmetry was looked for, except any that an order of spins or orbitals brings, so the crystal may be unstable against one.", "The hull is built from a list of measured and predicted phases of these elements, in the same method. Most of those were relaxed by a learned potential and then loosely by DFT, which in a few left the potential's cell as it was.", "A label such as F1 counts that element's sites, in the structure's order.", "The formation energy is relative to bcc Na, bcc Li, tetragonal In and F₂ molecules.", "Our list of phases has no other structure of this formula, so none was compared.", "The gap of a halide in r²SCAN is typically 25 to 35% too narrow, by our tests."], "structure": {"cell": {"a": 6.659, "b": 9.284, "c": 7.627, "beta": 112.78}, "sites": [["Na", "4e", 0, 0.3524, 0.25], ["Li", "4e", 0, 0.6866, 0.25], ["In", "4a", 0, 0, 0], ["F", "4e", 0, 0.099, 0.25], ["F", "8f", 0.13, 0.1901, 0.6369], ["F", "8f", 0.1804, 0.4399, 0.9279]], "relaxed_in": "r²SCAN", "before_relaxation": {"source": "a calculated one from the Alexandria database", "space_group": "C2/c", "cell": {"a": 6.767, "b": 9.475, "c": 7.806, "beta": 112.95}, "sites": [["Na", "4e", 0, 0.35, 0.25], ["Li", "4e", 0, 0.6884, 0.25], ["In", "4a", 0, 0, 0], ["F", "4e", 0, 0.0966, 0.25], ["F", "8f", 0.1284, 0.1896, 0.6336], ["F", "8f", 0.1807, 0.4403, 0.9257]]}}, "values": {"formation_energy_eV_per_atom": -2.949, "energy_above_hull_meV_per_atom": 24, "cohesive_energy_eV_per_atom": 4.13, "band_gap_eV": 5.91, "gap_is_direct": false, "least_direct_gap_eV": 5.98, "density_g_per_cm3": 3.66, "volume_Å3_per_atom": 13.59, "magnetic_order": "none", "dimensions_of_bonding": 3, "is_polar": false, "nearest_neighbours_Å": {"Li–F": 1.84, "In–F": 2.06, "Na–F": 2.31}, "neighbours": {"Na": "7 F (5 at 2.31 to 2.40 and 2 at 3.12 Å) and 1 Li at 3.10 Å [2 more F at 3.23 Å]", "Li": "4 F at 1.84 Å [LiF₄ tetrahedron, angles 101 to 117°]", "In": "6 F (4 at 2.06 and 2 at 2.12 Å) [InF₆ octahedron, angles 85 to 95°]", "F1": "2 In at 2.12 Å (129° apart) and 1 Na at 2.35 Å", "F2": "1 Li at 1.84 Å, 1 In at 2.06 Å and 2 Na at 2.31 and 3.12 Å", "F3": "1 Li at 1.84 Å, 1 In at 2.06 Å and 1 Na at 2.40 Å"}, "shortest_distances_of_other_pairs_Å": {"Na–In": 3.42, "Li–In": 3.48, "In–In": 3.81}, "lowest_mixture_of_other_formulas": [{"formula": "Na3Li3In2F12", "space_group": "Ia-3d", "share_of_atoms": 0.625, "formation_energy_eV_per_atom": -3.001, "structure_is_from": "the Materials Project"}, {"formula": "NaInF4", "space_group": "P2_1", "share_of_atoms": 0.188, "formation_energy_eV_per_atom": -2.9, "structure_is_from": "our own calculations"}, {"formula": "LiInF4", "space_group": "I4_1/a", "share_of_atoms": 0.188, "formation_energy_eV_per_atom": -2.953, "structure_is_from": "our own calculations"}], "energy_above_that_mixture_meV_per_atom": 24}, "notes_on_the_results": {"notes": ["Through its 7 F, Na shares edges with 2 Na, 1 Li and 4 In, and corners with 4 Li. Through its 4 F, Li shares an edge with 1 Na, and corners with 4 Na and 4 In. Through its 6 F, In shares edges with 4 Na, and corners with 4 Li and 2 In (In–F–In 129°).", "No moments survive from a start with parallel spins.", "The band gap is indirect, from the zone-boundary point k = (0.5, 0.5, 0) to Γ. The least direct gap lies at Γ. Here k is in the reciprocal axes of the conventional cell."]}, "run_times": {"relaxation_and_ground_state": ["The learned potential PET-MAD, first guess at the structure, which DFT may not use (16 atoms): 14 s on 4 vCPUs (Intel Xeon).", "r²SCAN single point (16 atoms, 45 k-points, spin-polarised): 17 s on 4 vCPUs (Intel Xeon).", "r²SCAN single point (16 atoms, 180 k-points): 6 s on 16 vCPUs (Intel Xeon).", "r²SCAN relaxation (16 atoms, 45 k-points, 6 steps): 10 s on 16 vCPUs (Intel Xeon).", "r²SCAN single point with band energies (16 atoms, 45 k-points, bands at 117 k-points): 13 s on 16 vCPUs (Intel Xeon).", "r²SCAN single point with band energies, 2 runs (16 atoms, 45 k-points): 11 s (bands at 15 k-points) and 16 s (bands at 42 k-points) on 4 vCPUs (Intel Xeon).", "Together these used 12 vCPU-minutes."]}}